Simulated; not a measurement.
{"formula": "Li2CaSn", "space_group": "Fm-3m", "property": "Bader charges", "method": {"name": "r²SCAN, with Bader's analysis of the density", "program": "our DFT code", "known_error": "In our tests on over 100 crystals, our DFT code's and VASP's mean charges of an element differed by 0.01 e in the median, and by about 0.3 e at most, in perchlorates, where our DFT code's match a calculation with all the electrons."}, "notes": ["A Bader charge is not an oxidation state: in a salt it's usually smaller, and in an alloy it also counts how the atoms share the space.", "Our own script averages the atoms' charges, and gives any maximum of the density on a bond between two like atoms of a non-metal or metalloid to those atoms.", "Electrons between the atoms, as in an electride, count as an atom's unless the density has a maximum there.", "The values leave out spin–orbit coupling."], "caution": "The crystal's structure or ground state is in some doubt; see the notes after the results.", "structure": {"cell": {"a": 6.919}, "sites": [["Li", "8c", 0.25, 0.25, 0.25], ["Ca", "4a", 0, 0, 0], ["Sn", "4b", 0.5, 0.5, 0.5]], "relaxed_in": "r²SCAN", "starting_structure": "a calculated one from the Materials Project"}, "values": {"mean_charges_e": {"Li": 0.84, "Ca": 1.26, "Sn": -2.94}, "mean_basin_volumes_Å3": {"Li": 4.0, "Ca": 16.1, "Sn": 58.8}}, "ground_state": {"method": "r²SCAN", "program": "our DFT code", "energy_above_hull_meV_per_atom": 0, "magnetic_order": "none"}, "notes_on_the_results": {"notes": ["The remaining notes are on the crystal's structure and ground state.", "The ground state's bands, in r²SCAN, touch or overlap only slightly, and that functional can close a real gap."]}, "run_times": {"this_property": ["Our DFT code, r²SCAN single point with Bader charges (4 atoms, 14×14×14 k-mesh): 6 s on 4 vCPUs (Intel Xeon)."]}}